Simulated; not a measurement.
{"formula": "CdIn2S4", "space_group": "Fd-3m", "property": "relaxed structure and ground state", "method": {"name": "r²SCAN+D4", "program": "dft", "in_general": "The crystal is relaxed with density functional theory in a plane-wave PAW code, using r²SCAN+D4, with spin. That is r²SCAN, a meta-GGA functional, with the D4 correction for dispersion forces. DFT starts from a learned potential's guess (PET-MAD or PET-OMat) where that lies near the starting structure, and from the starting structure too where the guess goes far. A few collinear magnetic orders are tried wherever a moment survives, and the relaxation keeps the starting symmetry unless such an order lowers it. All this is at 0 K, for perfectly ordered crystals, without zero-point energy, spin–orbit coupling or a Hubbard U. D4 adds an attraction between pairs of atoms, whose strength goes by their elements, their numbers of neighbours and their estimated charges, and a term for triples. For many elements the pairs' strength can change abruptly with the number of neighbours, which put steps of up to 40 meV per atom in the energies of their measured crystals as we scaled the cells. Such steps turned up with Be, Na, Mg, K, Ca, Cr, Mn, Fe, Co, Ni, Rb, Sr, Tc, Ru, Pd, In, Sn, Cs, Ba, Eu, Re, Os, Tl and Pb, though seldom with some of them. Smaller ones, of up to about 7 meV per atom, also turned up with some of the other elements, most often Mo and W.", "caveats": ["It is calculated as a normal spinel, with all the Cd on the tetrahedral sites. Real samples can be partly inverted."]}, "notes": ["The dispersion term of r²SCAN+D4 can change abruptly with an atom's number of neighbours. As we scaled measured crystals' cells, this put steps of up to 8 meV per atom in the energies of some with In. We didn't check this crystal or its elements' references for such a step. One could make its cell and energy wrong."], "structure": {"origin_choice": 2, "cell": {"a": 10.878}, "sites": [["Cd", "8a", 0.125, 0.125, 0.125], ["In", "16d", 0.5, 0.5, 0.5], ["S", "32e", 0.2593, 0.2593, 0.2593]], "relaxed_in": "r²SCAN+D4", "starting_structure": "a measured one from the Crystallography Open Database", "before_relaxation": {"space_group": "Fd-3m", "origin_choice": 2, "cell": {"a": 10.797}, "sites": [["Cd", "8a", 0.125, 0.125, 0.125], ["In", "16d", 0.5, 0.5, 0.5], ["S", "32e", 0.261, 0.261, 0.261]]}}, "values": {"volume_Å3_per_atom": 22.99, "density_g_per_cm3": 4.85, "formation_energy_eV_per_atom": -0.829, "band_gap_eV": 1.83, "least_direct_gap_eV": 1.96, "magnetic_order": "none"}, "measured": ["Measured at an unlisted temperature: a = 10.797 Å (Hahn and Klingler, Zeitschrift für anorganische und allgemeine Chemie, 1950; COD 9012323). The relaxed volume is 2.3% larger. In the measured cell, the relaxed fractional coordinates put every atom within 0.04 Å of its measured place."], "notes_on_the_results": {"notes": ["Relaxed CdIn₂S₄: space group Fd-3m, 14 atoms in the primitive cell, 22.99 Å³ per atom, 4.85 g/cm³", "Neighbours: Cd has 4 S at 2.53 Å [CdS₄ tetrahedron]. In has 6 S at 2.62 Å [InS₆ octahedron, angles 85 to 95°]. S has 1 Cd at 2.53 Å and 3 In at 2.62 Å. The shortest In–In distance is 3.85 Å.", "Formation energy: −0.829 eV per atom, from hcp Cd (space group P6_3/mmc), fcc In (space group Fm-3m, not its usual form) and orthorhombic S₈ (space group Fddd).", "Magnetism: no moments survive from a start with parallel spins.", "Band gap (r²SCAN+D4): 1.83 eV, indirect, from a point near k = (0.59, 0.59, 0) to Γ. The least direct gap is 1.96 eV, at Γ. Here k is in the reciprocal axes of the conventional cell."]}, "run_times": {"this_calculation": ["r²SCAN+D4 single point, 2 runs (14 atoms): 7 s (5×5×5 k-mesh) and 10 s (3×3×3 k-mesh, spin-polarised) on 4 vCPUs.", "r²SCAN+D4 relaxation (14 atoms, 3×3×3 k-mesh, 4 steps): 10 s on 4 vCPUs (AMD EPYC).", "r²SCAN+D4 single point with band energies, 3 runs (14 atoms, 3×3×3 k-mesh): from 9 s (bands at 11 k-points) to 14 s (bands at 9 k-points) on 4 vCPUs (Intel Xeon), summing to 33 s.", "Together these used 4.0 vCPU-minutes."]}}